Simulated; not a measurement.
{"formula": "ScOCl", "space_group": "Pmmn", "property": "point defect", "of": {"defect": "Cl vacancy"}, "method": {"name": "DD-RSH-CAM supercell at one k-point, with the atoms held where r²SCAN+rVV10 left them after a search in PBEsol, and corrected for its size", "program": "VASP 6.6.1, with our DFT code for the band gap and the permittivities, and pydefect 0.10.1 for the correction", "known_error": "Seven anion vacancies' levels were 0.2 eV from measured ones on average."}, "notes": ["Charges from +1 to −1 were calculated, in a supercell of 48 atoms whose images lie 10.5 Å apart. There, at one mean-value k-point, away from Γ, VASP relaxed five defect structures with PBEsol, and then, with r²SCAN+rVV10, the best at each charge that the defect held. A relaxation stops, often at its first step in the second functional, once it is predicted to gain under 4 meV more in the first or 8 meV in the second, and that gain is counted. One that runs out of steps may have up to 50 meV left. The size correction (after Kumagai and Oba) uses a static permittivity of 4.5 to 12.5 by axis.", "In our tests on nine oxides of Zn, Cd or main-group metals, DD-RSH-CAM's gap was always wider than the measured one, by 0.7 eV on average. So this gap may be too wide, and levels may lie nearer one edge or both than is given.", "The remaining notes are on the crystal's structure and ground state.", "The gap in r²SCAN+rVV10 is typically 20 to 30% too narrow, by our tests."], "caution": "Some of these results are doubtful; see the notes after them.", "values": {"host_band_gap_eV": 7.84, "stable_charges": [1, 0], "further_charges_may_be_stable": true, "transition_levels": [{"charges": "+1/0", "above_valence_band_eV": 5.79, "below_conduction_band_eV": 2.05}]}, "structure": {"origin_choice": 2, "cell": {"a": 3.46, "b": 3.941, "c": 8.097}, "sites": [["Sc", "2a", 0.25, 0.25, 0.1162], ["O", "2b", 0.25, 0.75, 0.0384], ["Cl", "2b", 0.25, 0.75, 0.6606]], "relaxed_in": "r²SCAN+rVV10", "starting_structure": "a calculated one from the Materials Cloud three-dimensional crystals database, as copied in the data set Massive Atomic Diversity"}, "ground_state": {"method": "r²SCAN+rVV10", "program": "our DFT code", "energy_above_hull_meV_per_atom": 18, "magnetic_order": "none"}, "notes_on_the_results": {"notes": ["VASP then ran DD-RSH-CAM on two of the defect's structures and on the perfect cell, with the atoms held. Those are the states that were stable in r²SCAN or might become so, and the hybrid hasn't tested any other charge. The valence-band top is the perfect cell's highest level, moved by r²SCAN's step from its k-point to the true top, and the gap of 7.8 eV is DD-RSH-CAM's by our DFT code. DD-RSH-CAM's share of exact exchange falls from 100% at short range to 29% at long range, which is the inverse of the crystal's electronic permittivity, and is half way between at 0.4 Å.", "As the Fermi level rises through the gap, the defect's charge goes from +1 to 0. (+1/0) lies 5.79 eV above the valence-band top and 2.05 eV below the conduction-band bottom. No negative state was found to be stable in the gap.", "Counting from the valence-band top, the study from r²SCAN+rVV10's energies, in HSE06's gap of 6.0 eV, has (+1/0) at 4.49 eV. That puts (+1/0) 1.51 eV below HSE06's conduction-band bottom.", "At a charge of +1, its 2 nearest Sc (at first 2.50 Å away) move about 0.15 Å outwards. At a charge of 0, with one unpaired electron and 87% of the atoms' spin on two Sc, its 2 nearest Sc (at first 2.50 Å away) move by under 0.05 Å on average.", "The study in r²SCAN has these doubts, which the hybrid hasn't tested. With the Fermi level at the conduction-band bottom, O on Cl's site and a distant vacancy of O together cost 1.1 eV less, so there this vacancy may turn into such a pair.", "The remaining notes are on the crystal's structure and ground state.", "The crystal lies 18 meV per atom above another structure of this formula, one built by analogy with a form of YOCl, in space group R-3m."]}, "run_times": {"this_property": ["Our DFT code, r²SCAN DFPT permittivity and Born charges with their ground state (6 atoms, 80 k-points, further k-points of its own for the field's response): 16 s on 4 vCPUs (AMD EPYC).", "Our DFT code, RPA@r²SCAN dielectric matrix at one q-point with its ground state (6 atoms, 4 k-points, 991 empty bands, 150 eV screening cutoff): 10 s on 16 vCPUs (Intel Xeon).", "Our DFT code, DD-RSH-CAM single point (6 atoms, 64 k-points): 25 s on 16 vCPUs (Intel Xeon).", "Our DFT code, DD-RSH-CAM's screened stand-in single point with band energies (6 atoms, 64 k-points, bands at 3 k-points): 52 s on 16 vCPUs (AMD EPYC).", "Our DFT code, r²SCAN single point, 2 runs (6 atoms): 5 s (80 k-points) and 8 s (336 k-points) on 4 vCPUs (AMD EPYC).", "Our DFT code, r²SCAN single point with band energies, 2 runs (6 atoms, 80 k-points): 5 s (bands at 4 k-points) and 9 s (bands at 127 k-points) on 4 vCPUs (AMD EPYC).", "Our DFT code, HSE06 single point with band energies (6 atoms, 64 k-points, bands at 3 k-points): 24 s on 16 vCPUs (Intel Xeon).", "Our DFT code, r²SCAN single point with band energies (6 atoms, 216 k-points, bands at 4 k-points): 6 s on 4 vCPUs (Intel Xeon).", "Our DFT code, r²SCAN DFPT Γ-point phonons, permittivity and Born charges with their ground state (6 atoms, 80 k-points, further k-points of its own for the field's response): 29 s on 4 vCPUs (Intel Xeon).", "pydefect, finite-size charge corrections, 5 runs: 2 to 3 s each on 4 vCPUs, summing to 11 s.", "Its runs, timed or not, include those on the perfect crystal, and the semilocal search for the defect's structures."]}}